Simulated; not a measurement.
{"formula": "CaNiZnGe2", "space_group": "I-4m2", "property": "Bader charges", "method": {"name": "r²SCAN, with Bader's analysis of the density", "program": "our DFT code", "known_error": "In our tests on over 100 crystals, our DFT code's and VASP's mean charges of an element differed by 0.01 e in the median, and by about 0.3 e at most, in perchlorates, where our DFT code's match a calculation with all the electrons."}, "notes": ["A Bader charge is not an oxidation state: in a salt it's usually smaller, and in an alloy it also counts how the atoms share the space.", "Our own script averages the atoms' charges, and gives any maximum of the density on a bond between two like atoms of a non-metal or metalloid to those atoms.", "Electrons between the atoms, as in an electride, count as an atom's unless the density has a maximum there."], "values": {"mean_charges_e": {"Ca": 1.39, "Ni": -0.27, "Zn": 0.16, "Ge": -0.64}, "mean_basin_volumes_Å3": {"Ca": 13.5, "Ni": 15.6, "Zn": 14.6, "Ge": 21.5}}, "structure": {"cell": {"a": 4.086, "c": 10.379}, "sites": [["Ca", "2a", 0, 0, 0], ["Ni", "2c", 0, 0.5, 0.25], ["Zn", "2d", 0, 0.5, 0.75], ["Ge", "4e", 0, 0, 0.3793]], "relaxed_in": "r²SCAN", "starting_structure": "a calculated one from the Alexandria database"}, "ground_state": {"method": "r²SCAN", "program": "our DFT code", "energy_above_hull_meV_per_atom": 18, "magnetic_order": "none"}, "run_times": {"this_property": ["Our DFT code, r²SCAN single point with Bader charges (5 atoms, 972 k-points): 21 s on 4 vCPUs (AMD EPYC)."]}}